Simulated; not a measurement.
{"formula": "Ti3PdAl4", "space_group": "P4/mmm", "property": "optical response and colour of a metal", "method": {"name": "r²SCAN", "program": "dft", "known_error": "In our tests on 21 metals, its reflectance near 633 nm missed the measured one by 4 percentage points in the median, but by 19 to 28 in copper, TiN and AuAl₂, and in an earlier test by 38 in VN."}, "notes": ["The spectrum is that of independent particles, without local fields or spin–orbit coupling. The free electrons' damping isn't calculated, but taken as 0.1 eV. The transitions between bands are smeared by 0.1 eV, and their lifetimes, which would smooth peaks and dips, are left out.", "A reflectance is a flat surface's at normal incidence, and the colour is that of its mirror reflection in daylight. They and ε are means over polarisations. The film is free-standing and has that mean ε, and the sunlight is AM1.5G. The sphere is far smaller than the wavelength, and a value for a range is a mean over photon energy.", "The lowest plasmon is taken as the first energy at which ε₁ rises through zero with an ε₂ under 2, or under 5 if that zero is sharp. The strongest peak of energy loss can lie far higher. Over 8 eV ε₁ often grazes zero, so the plasmon can be many eV wide, and another zero could have counted. Its energy hasn't been tested against measurement."], "structure": {"cell": {"a": 2.857, "c": 15.314}, "sites": [["Ti", "1a", 0, 0, 0], ["Ti", "2g", 0, 0, 0.2624], ["Pd", "1b", 0, 0, 0.5], ["Al", "2h", 0.5, 0.5, 0.1306], ["Al", "2h", 0.5, 0.5, 0.3894]], "relaxed_in": "r²SCAN", "starting_structure": "a calculated one from the Alexandria database"}, "values": {"unscreened_plasma_energy_of_free_electrons_eV": 3.94, "least_unscreened_plasma_energy_over_polarisations_eV": 3.76, "polarisation_of_plasmon_and_onset": "none, as they are those of the mean ε", "lowest_plasmon_eV": 16.85, "interband_onset_eV": null, "reflectance_percent": {"450 nm": 47, "550 nm": 50, "633 nm": 54, "650 nm": 55}, "permittivity_at_633_nm": {"ε1": -1.6, "ε2": 18}, "interband_ε2": {"0.5 eV": 59, "0.75 eV": 43, "1 eV": 32, "1.25 eV": 25, "1.5 eV": 23, "2 eV": 18, "3 eV": 12, "5 eV": 10}, "plasmonic_quality_−ε1/ε2_at_633_nm": 0.09, "colour_CIELAB": {"L*": 77, "a*": 1, "b*": 4, "C*": 5}, "sunlight_absorbed_by_an_opaque_piece_percent": 43, "daylight_through_a_10_nm_film_percent": 28, "width_of_hyperbolic_range_eV": 0.0, "absorption_of_a_small_sphere_in_water_um2_per_um3": {"400 to 700 nm": 17, "700 to 1350 nm": 5.7}, "mean_interband_ε2_from_800_to_2500_nm": 35}, "ground_state": {"method": "r²SCAN", "program": "dft", "energy_above_hull_meV_per_atom": 19, "magnetic_order": "none"}, "notes_on_the_results": {"notes": ["The free electrons' plasma energy is 3.94 eV (4.0 across c and 3.8 along c). The mean ε₁ first rises through zero at 2.50 eV, but with an ε₂ of 14 that is too damped to count as a plasmon. The lowest zero that is sharp, or has little loss, is the plasmon at 16.85 eV.", "The mean ε₂ of the transitions between bands is already over 1 at 0.3 eV, the lowest energy that is looked at, so no onset is given. A clear window, in which it stays under 1 just above the plasmon, is looked for only where the plasmon lies under 5 eV.", "The absorption of a small sphere of it in water has no strong, clear peak between 0.5 and 5 eV, but rises to 44 μm² per μm³ by 5 eV. The sphere's plasmon needs ε₁ near −3.5 and a small ε₂.", "From 3.54 eV to 4.37 eV, ε₁ is negative for one polarisation and positive for another, and that is the widest of several such stretches. But to count as hyperbolic it has to be larger in size than ε₂ in both, and no such range is 0.05 eV wide. Within that stretch it comes nearest at 4.10 eV, where ε is 0.80 + 9.6i across c and −0.69 + 8.8i along c."]}, "run_times": {"this_property": ["r²SCAN single point with independent-particle optics (8 atoms, 484 k-points, 242-point k-mesh for the optics, 94 bands, k·p interpolation between the k-points): 44 s on 4 vCPUs (AMD EPYC)."]}}